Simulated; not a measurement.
{"formula": "Ca2AgZn16", "space_group": "R3m", "property": "optical response and colour of a metal", "method": {"name": "r²SCAN", "program": "dft", "known_error": "In our tests on 21 metals, its reflectance near 633 nm missed the measured one by 4 percentage points in the median, but by 19 to 28 in copper, TiN and AuAl₂, and in an earlier test by 38 in VN."}, "notes": ["The spectrum is that of independent particles, without local fields or spin–orbit coupling. The free electrons' damping isn't calculated, but taken as 0.1 eV. The transitions between bands are smeared by 0.1 eV, and their lifetimes, which would smooth peaks and dips, are left out.", "A reflectance is a flat surface's at normal incidence, and the colour is that of its mirror reflection in daylight. They and ε are means over polarisations. The film is free-standing and has that mean ε, and the sunlight is AM1.5G. The sphere is far smaller than the wavelength, and a value for a range is a mean over photon energy. The dip is the lowest clear local minimum from 390 to 750 nm, and its place is only rough.", "The lowest plasmon is taken as the first energy at which ε₁ rises through zero with an ε₂ under 2, or under 5 if that zero is sharp. The strongest peak of energy loss can lie far higher. Over 8 eV ε₁ often grazes zero, so the plasmon can be many eV wide, and another zero could have counted. Its energy hasn't been tested against measurement."], "structure": {"cell": {"a": 8.992, "c": 12.989}, "sites": [["Ca", "3a", 0, 0, 0], ["Ca", "3a", 0, 0, 0.3187], ["Ag", "3a", 0, 0, 0.5596], ["Zn", "3a", 0, 0, 0.7662], ["Zn", "9b", 0.1631, 0.8369, 0.1462], ["Zn", "9b", 0.1682, 0.8318, 0.492], ["Zn", "9b", 0.1699, 0.8301, 0.8379], ["Zn", "18c", 0.0364, 0.3694, 0.3251]], "relaxed_in": "r²SCAN", "starting_structure": "a calculated one from the Alexandria database"}, "values": {"unscreened_plasma_energy_of_free_electrons_eV": 4.81, "least_unscreened_plasma_energy_over_polarisations_eV": 4.54, "polarisation_of_plasmon_and_onset": "along c", "lowest_plasmon_eV": 11.55, "interband_onset_eV": null, "reflectance_percent": {"450 nm": 71, "550 nm": 68, "633 nm": 67, "650 nm": 67}, "permittivity_at_633_nm": {"ε1": -11, "ε2": 24}, "dip_in_reflectance": {"wavelength_nm": 600, "reflectance_percent": 66}, "interband_ε2": {"0.5 eV": 156, "0.75 eV": 75, "1 eV": 44, "1.25 eV": 30, "1.5 eV": 27, "2 eV": 24, "3 eV": 13, "5 eV": 4.1}, "plasmonic_quality_−ε1/ε2_at_633_nm": 0.47, "colour_CIELAB": {"L*": 86, "a*": 0, "b*": -3, "C*": 3}, "sunlight_absorbed_by_an_opaque_piece_percent": 26, "daylight_through_a_10_nm_film_percent": 16, "width_of_hyperbolic_range_eV": 0.0, "absorption_of_a_small_sphere_in_water_um2_per_um3": {"400 to 700 nm": 11, "700 to 1350 nm": 3.4}, "mean_interband_ε2_from_800_to_2500_nm": 57}, "ground_state": {"method": "r²SCAN", "program": "dft", "energy_above_hull_meV_per_atom": 14, "magnetic_order": "none"}, "notes_on_the_results": {"notes": ["The free electrons' plasma energy is 4.81 eV (4.5 across c and 5.3 along c). The plasmon is given for light polarised along c, where the crystal conducts best. With the transitions between bands, the lowest plasmon lies at 11.55 eV, where that polarisation's ε₁ rises through zero and ε₂, with the free electrons' part, is 0.77.", "For light polarised along c, the ε₂ of the transitions between bands is already over 1 at 0.3 eV, the lowest energy that is looked at, so no onset is given. A clear window, in which it stays under 1 just above the plasmon, is looked for only where the plasmon lies under 5 eV.", "At 633 nm, depending on the polarisation, it reflects 68% across c and 64% along c, a contrast of 3 points by the unrounded values.", "The absorption of a small sphere of it in water has no strong, clear peak between 0.5 and 5 eV, but rises to 109 μm² per μm³ by 5 eV. The sphere's plasmon needs ε₁ near −3.5 and a small ε₂."]}, "run_times": {"this_property": ["r²SCAN single point with independent-particle optics (19 atoms, 200 k-points, 218 bands, k·p interpolation between the k-points): 3.6 min on 4 vCPUs (AMD EPYC)."]}}